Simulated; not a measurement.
{"formula": "Sn3Sb2As", "space_group": "I4/mmm", "property": "electric field gradients and quadrupole couplings", "method": {"name": "r²SCAN+rVV10", "program": "dft", "known_error": "In our tests on 74 crystals, 83 quadrupole couplings of various elements lay typically 10% from the measured ones, and within 25% four times in five, though small ones can be far off."}, "notes": ["The gradients are for atoms at rest. Vzz is the tensor's principal value of largest size. A coupling is the size of eQVzz/h, for the isotope's tabulated quadrupole moment Q (Stone, IAEA, INDC(NDS)-0833, 2021). A site's number counts its element's sites in the structure's order.", "Spin–orbit coupling is left out, which can move the gradients at and beside Sn and Sb. In our tests it moved some heavy elements' by next to nothing, and Bi's in Bi₂Se₃ by over half."], "caution": "Some of these results are doubtful; see the notes after them.", "structure": {"cell": {"a": 4.239, "c": 17.926}, "sites": [["Sn", "2a", 0, 0, 0], ["Sn", "4e", 0, 0, 0.3422], ["Sb", "4e", 0, 0, 0.168], ["As", "2b", 0, 0, 0.5]], "relaxed_in": "r²SCAN+rVV10", "starting_structure": "a calculated one from the Alexandria database"}, "values": {"sites": {"Sn1": {"Vzz_1e21_V_per_m2": -8.17, "asymmetry": 0.0}, "Sn2": {"Vzz_1e21_V_per_m2": 3.66, "asymmetry": 0.0}, "Sb": {"Vzz_1e21_V_per_m2": -0.69, "asymmetry": 0.0, "isotope": "121Sb", "quadrupole_coupling_size_MHz": 9.02, "highest_NQR_line_MHz": 2.71}, "As": {"Vzz_1e21_V_per_m2": 2.86, "asymmetry": 0.0, "Vzz_axis": "along c (towards a neighbouring Sn)", "isotope": "75As", "quadrupole_coupling_size_MHz": 21.5, "highest_NQR_line_MHz": 10.7}}}, "ground_state": {"method": "r²SCAN+rVV10", "program": "dft", "energy_above_hull_meV_per_atom": 29, "magnetic_order": "none"}, "notes_on_the_results": {"notes": ["At As, a coarser mesh of k-points changes the gradient by 7%.", "By Löwdin's projections, As's p orbital along the axis of Vzz holds 1.15 electrons, and the two across it 1.23 each on average. These counts move charge from anions to cations, so they compare only between sites with like neighbours, and to about 0.03 electron. In our tests an imbalance of under 0.2 electron followed the gradient poorly.", "At Sn1, Sn2 and Sb, a coarser mesh of k-points may change the gradient by up to a quarter, or by 0.04 × 10²¹ V/m² where it is small."]}, "run_times": {"this_property": ["r²SCAN+rVV10 single point with electric field gradients (6 atoms, 2,352 k-points): 9 s on 16 vCPUs (AMD EPYC).", "r²SCAN+rVV10 single point with electric field gradients (6 atoms, 1,125 k-points): 20 s on 4 vCPUs (AMD EPYC).", "r²SCAN+rVV10 single point (6 atoms, 576 k-points): 24 s on 4 vCPUs (AMD EPYC).", "Together these used 5.3 vCPU-minutes."]}}